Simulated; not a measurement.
{"formula": "Hf2FeCu3Al2", "space_group": "P3m1", "property": "relaxed structure and formation energy", "method": {"name": "r²SCAN", "program": "dft", "known_error": "On magnetic metals in our tests, it missed measured formation enthalpies by 0.08 eV per atom and volumes by 2% on average. Its competing phases and elements may have used any of our builds. Put on one zero, their energies agreed within 0.13 meV per atom in nine of ten, but about one magnetic run in fifty ended in another state."}, "notes": ["A learned potential took the relaxation's first steps, and DFT finished it. No distortion of lower symmetry was looked for, except any that an order of spins or orbitals brings, so the crystal may be unstable against one.", "The values with spin–orbit coupling rest on a further run, with no atom moved and the spins started along c. All the others leave it out.", "The hull is built from a list of measured and predicted phases of these elements, in the same method. Most of those were relaxed by a learned potential and then loosely by DFT, which in a few left the potential's cell as it was.", "In our tests the cohesive energies of 22 transition metals missed by 0.4 eV per atom on average, and a compound carries its elements' errors in proportion.", "The states at the Fermi level are averaged over about 0.1 eV.", "A label such as Hf1 counts that element's sites, in the structure's order.", "Our list of phases has no other structure of this formula, so none was compared.", "r²SCAN puts the magnetic metals Cr, Fe and Co too low in energy beside many of their compounds, so one that has been made can seem unstable, most of all where that element is among its competing phases. In our tests, the formation energies of CoSb, Co₂P, Zr₂Co, HfCo₂, FeGe, FeSi and Cr₃Si lay about 0.1 to 0.2 eV per atom above measured ones, but those of Pt's alloys with Cr or Fe (CrPt₃, FePt, FePt₃ and Fe₃Pt) lay about as far below.", "r²SCAN can give a metal moments that are too large, or that the real one lacks, and can choose the wrong order."], "caution": "Some of these results are doubtful; see the notes after them.", "structure": {"cell": {"a": 4.158, "c": 8.013}, "sites": [["Hf", "1a", 0, 0, 0], ["Hf", "1b", "1/3", "2/3", 0.4917], ["Fe", "1a", 0, 0, 0.3354], ["Cu", "1a", 0, 0, 0.6605], ["Cu", "1b", "1/3", "2/3", 0.1577], ["Cu", "1b", "1/3", "2/3", 0.8342], ["Al", "1c", "2/3", "1/3", 0.2481], ["Al", "1c", "2/3", "1/3", 0.7518]], "relaxed_in": "r²SCAN", "before_relaxation": {"source": "a calculated one from the Open Quantum Materials Database", "space_group": "P3m1", "cell": {"a": 4.156, "c": 7.998}, "sites": [["Hf", "1a", 0, 0, 0], ["Hf", "1b", "1/3", "2/3", 0.4859], ["Fe", "1a", 0, 0, 0.3283], ["Cu", "1a", 0, 0, 0.6559], ["Cu", "1b", "1/3", "2/3", 0.1547], ["Cu", "1b", "1/3", "2/3", 0.8337], ["Al", "1c", "2/3", "1/3", 0.254], ["Al", "1c", "2/3", "1/3", 0.7489]]}}, "values": {"formation_energy_eV_per_atom": -0.28, "energy_above_hull_meV_per_atom": 90, "cohesive_energy_eV_per_atom": 4.81, "band_gap_eV": 0.0, "states_at_fermi_level_per_eV_per_atom": 0.44, "unenhanced_sommerfeld_coefficient_mJ_per_K2_per_mol_of_atoms": 1.03, "density_g_per_cm3": 9.1, "volume_Å3_per_atom": 14.99, "magnetic_order": "antiferromagnetic", "kind_of_order_is_decided_in_this_method": false, "net_moment_μB_per_formula_unit": 0.0, "formation_energy_with_spin_orbit_eV_per_atom": -0.281, "band_gap_with_spin_orbit_eV": 0.0, "states_at_fermi_level_with_spin_orbit_per_eV_per_atom": 0.43, "dimensions_of_bonding": 3, "is_polar": true, "nearest_neighbours_Å": {"Cu–Al": 2.49, "Fe–Al": 2.5, "Hf–Cu": 2.68, "Hf–Fe": 2.69}, "neighbours": {"Hf1": "1 Fe at 2.69 Å, 7 Cu (3 at 2.71, 1 at 2.72 and 3 at 2.74 Å) and 6 Al at 3.12 Å", "Hf2": "5 Cu (1 at 2.68, 1 at 2.75 and 3 at 2.76 Å), 3 Fe at 2.71 Å and 6 Al (3 at 3.09 and 3 at 3.18 Å)", "Fe": "3 Al at 2.50 Å, 4 Cu (1 at 2.61 and 3 at 2.79 Å) and 4 Hf (1 at 2.69 and 3 at 2.71 Å)", "Cu1": "3 Al at 2.51 Å, 1 Fe at 2.61 Å, 4 Hf (1 at 2.72 and 3 at 2.76 Å) and 3 Cu at 2.77 Å", "Cu2": "3 Al at 2.51 Å, 1 Cu at 2.59 Å, 4 Hf (1 at 2.68 and 3 at 2.71 Å) and 3 Fe at 2.79 Å", "Cu3": "3 Al at 2.49 Å, 4 Cu (1 at 2.59 and 3 at 2.77 Å) and 4 Hf (3 at 2.74 and 1 at 2.75 Å)", "Al1": "3 Fe at 2.50 Å, 3 Cu at 2.51 Å and 6 Hf (3 at 3.09 and 3 at 3.12 Å)", "Al2": "6 Cu (3 at 2.49 and 3 at 2.51 Å) and 6 Hf (3 at 3.12 and 3 at 3.18 Å)"}, "shortest_distances_of_other_pairs_Å": {"Al–Al": 3.98}, "lowest_mixture_of_other_formulas": [{"formula": "Hf6Cu16Al7", "space_group": "Fm-3m", "share_of_atoms": 0.649, "formation_energy_eV_per_atom": -0.364, "structure_is_by_analogy": true}, {"formula": "Hf2Fe3Al", "space_group": "P6_3/mmc", "share_of_atoms": 0.246, "formation_energy_eV_per_atom": -0.335, "structure_is_by_analogy": true}, {"formula": "Hf2CuAl3", "space_group": "R-3m", "share_of_atoms": 0.1, "formation_energy_eV_per_atom": -0.502, "structure_is_from": "the Materials Project"}, {"formula": "HfFe6Al6", "space_group": "Immm", "share_of_atoms": 0.005, "formation_energy_eV_per_atom": -0.33, "structure_is_from": "the Materials Project"}], "energy_above_that_mixture_meV_per_atom": 90}, "notes_on_the_results": {"notes": ["The formation energy is relative to hcp Hf, ferromagnetic bcc Fe, fcc Cu and fcc Al.", "The magnetic order is undecided, since the lowest states are too close to rank with confidence."]}, "run_times": {"relaxation_and_ground_state": ["The learned potential PET-OMat, first guess at the structure, which DFT may not use (8 atoms): 10 s on 4 vCPUs (AMD EPYC).", "r²SCAN single point, 7 runs (8 atoms): from 20 s (375 k-points, light settings) to 36 s (576 k-points, spin-polarised, light settings) on 4 vCPUs, summing to 2.9 min.", "r²SCAN single point, 12 runs (spin-polarised): from 12 s (16 atoms, 144 k-points, light settings) to 3.0 min (32 atoms, 144 k-points, light settings) on 16 vCPUs, summing to 11 min.", "r²SCAN relaxation (8 atoms, 405 k-points, spin-polarised, 5 steps): 18 s on 16 vCPUs (AMD EPYC).", "r²SCAN single point with band energies (16 atoms, 441 k-points, bands at 115 k-points, spin-polarised): 99 s on 16 vCPUs (AMD EPYC).", "r²SCAN single point with density of states (16 atoms, 98 k-points, 784-point k-mesh for the density of states, spin-polarised): 77 s on 16 vCPUs (Intel Xeon).", "r²SCAN+SOC single point with density of states (16 atoms, 98 k-points, 784-point k-mesh for the density of states): 70 s on 16 vCPUs (AMD EPYC).", "Together these used 4.3 vCPU-hours."]}}